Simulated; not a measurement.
{"formula": "Sr3Bi2", "space_group": "R-3c", "property": "orbital make-up of the electronic states", "method": {"name": "r²SCAN+rVV10, with Löwdin's projections of the states", "program": "our DFT code", "known_error": "In our tests on 61 crystals, our DFT code and VASP agreed within 0.05 eV on a centre and 1 point on a share nine times in ten, but another choice of orbitals often changes a share by 10 to 60% of itself, and typically moves a centre by 0.1 eV, or by 0.3 for an early metal's d and 0.7 for a metal's p."}, "notes": ["Our DFT code projects the states on free atoms' orbitals, made orthogonal by Löwdin's method, and our own script averages over energy, so counts and shares are approximate.", "A shell's centre is the mean energy of the middle 80% of its filled states, over all its element's atoms, and its marks are the means around their 10% and 90% points. Its count includes its share of the bonds, so a formally empty shell has one too.", "Energies are from the valence-band top, and states are counted down to −17 eV. A shell may have gaps between its marks, so its centre is a mean and needn't be a level. Weight in a distant band can pull a mark far out, and the centre too.", "The shares of the highest filled and the lowest empty state are means over any states that are degenerate with them. Those within 0.3 eV can differ, since a flatter band nearby can outweigh that state.", "The empty d shell of Sr is projected on for the shares, and not for the counts.", "The d shell of Sr is wide enough to take in part of the neighbours' states, so its weight in the filled states can be too high.", "These states are calculated without spin–orbit coupling, which would split Bi 6p, and could mix or swap the make-up of the band edges.", "The remaining notes are on the crystal's structure and ground state.", "The ground state's two gaps alone don't show whether spin–orbit coupling has inverted the bands.", "Without spin–orbit coupling, the gap in r²SCAN+rVV10 of a compound of Pb, Bi or Po can be far wider than the real one, as it is in PbTe and Bi₂Te₃.", "With spin–orbit coupling a gap in r²SCAN+rVV10 is usually too narrow, unless the bands are inverted, so it needn't be nearer the real one than the gap without."], "caution": "Some of these results are doubtful; see the notes after them.", "structure": {"cell": {"a": 8.549, "c": 21.587}, "sites": [["Sr", "18e", 0.2877, 0, 0.25], ["Bi", "12c", 0, 0, 0.1407]], "relaxed_in": "r²SCAN+rVV10", "starting_structure": "a calculated one from the Alexandria database"}, "values": {"filled_shells": {"Bi 6s": {"electrons_per_atom": 1.8, "centre_eV": -9.39, "lower_mark_eV": -9.5, "upper_mark_eV": -9.3}, "Bi 6p": {"electrons_per_atom": 5.0, "centre_eV": -0.77, "lower_mark_eV": -1.7, "upper_mark_eV": -0.2}}, "shares_within_0.3_eV_of_the_valence_band_top_percent": {"Bi 6p": 74, "Sr 4d": 23, "the rest": 3}, "shares_within_0.3_eV_of_the_conduction_band_bottom_percent": {"Bi 6s": 18, "Sr 4d": 16, "Bi 6p": 8, "the rest": 59}, "shares_of_the_highest_filled_state_percent": {"Bi 6p": 73, "Sr 4d": 26, "the rest": 1}, "shares_of_the_lowest_empty_state_percent": {"Bi 6s": 21, "Sr 4d": 11, "Bi 6p": 1, "the rest": 66}}, "ground_state": {"method": "r²SCAN+rVV10", "program": "our DFT code", "energy_above_hull_meV_per_atom": 100, "magnetic_order": "none"}, "notes_on_the_results": {"notes": ["The rest of the states lies in shells that aren't named, such as most elements' outer s, or in no orbital, as between the atoms. At the conduction-band bottom it is so large that the named shells are a poor description. Most metals' empty p shells aren't projected on, so their neighbours' counts and shares take in part of that weight.", "The remaining notes are on the crystal's structure and ground state.", "The crystal lies 100 meV per atom above another structure of this formula, one built by analogy with a form of Sr₃Pt₂, in space group R-3."]}, "run_times": {"this_property": ["Our DFT code, r²SCAN+rVV10 single point with density of states, 2 runs (10 atoms, 4×4×4 k-mesh, 8×8×8 k-mesh for the density of states): 13 to 45 s each on 16 vCPUs.", "Of these, the runs added for the analysis of the shells (methods run: r²SCAN+rVV10) used 12 vCPU-minutes.", "Of these, the runs added for the analysis of the band edges (methods run: r²SCAN+rVV10) used 3.5 vCPU-minutes.", "A calculation may also rest on runs that weren't added for it."]}}